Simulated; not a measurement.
{"formula": "BaC2", "space_group": "C2/c", "property": "point defect", "of": {"defect": "C vacancy"}, "method": {"name": "r²SCAN supercell at one k-point, searched from several starting structures in PBEsol, corrected for its size, and set against HSE06's band edges", "program": "VASP 6.6.1, with our DFT code for the band edges and the permittivity, and pydefect 0.10.1 for the correction"}, "notes": ["Charges from +4 to −2 were calculated, in a supercell of 48 atoms whose images lie 9.6 Å apart. There, at one mean-value k-point, away from Γ, VASP relaxed 19 defect structures with PBEsol, and then, with r²SCAN, the best at each charge that the defect held. A relaxation stops, often at its first step in the second functional, once it is predicted to gain under 4 meV more in the first or 8 meV in the second, and that gain is counted. One that runs out of steps may have up to 50 meV left. The size correction (after Kumagai and Oba) uses a static permittivity of 9.8 to 10.1 by axis.", "Only the nearest neighbours are listed, so longer bonds may be left out.", "The remaining notes are on the crystal's structure and ground state.", "The gap in r²SCAN is typically 20 to 30% too narrow, by our tests."], "caution": "Some of these results are doubtful; see the notes after them.", "values": {"stable_charges": null, "transition_levels": null, "formation_energy_with_fermi_level_at_valence_band_top_eV": null, "formation_energy_with_fermi_level_in_mid_gap_eV": null}, "structure": {"cell": {"a": 7.572, "b": 4.78, "c": 8.185, "beta": 108.81}, "sites": [["Ba", "4e", 0, 0.1864, 0.25], ["C", "8f", 0.2323, 0.3495, 0.9472]], "relaxed_in": "r²SCAN", "starting_structure": "a calculated one from the Materials Project"}, "ground_state": {"method": "r²SCAN", "program": "our DFT code", "energy_above_hull_meV_per_atom": 44, "magnetic_order": "none"}, "notes_on_the_results": {"notes": ["The band edges are HSE06's, by our DFT code, 3.3 eV apart. Aligned by the mean electrostatic potential, HSE06's valence-band top lies 0.67 eV below r²SCAN's, and its conduction-band bottom 0.28 eV above r²SCAN's, whose gap is 2.31 eV with the supercell's settings. Unless it is said below, a deep level stays put while those edges move, so its depth changes by that edge's shift.", "The defect's levels aren't settled, since at a charge of +4 the whole cell rearranged. Started from the same rearrangement, the perfect supercell gains nothing that matters in PBEsol, so the rearrangement is the defect's own, and reaches too far for this cell.", "The study goes on without counting those runs of the defect, so none of the numbers below is settled. That leaves no calculated state at a charge of +4, though one there may be stable. It may lie far lower, so any formation energy below may be far too high, and any charge beyond those that were calculated is a guess. As the Fermi level rises through the gap, the defect's charge goes from +3 to 0. (+3/0) isn't settled: at a charge of +2, a further electron may well be held like the one before it, but this method can't show by how much. Whatever that state's energy, the charges +3 and +1 cross 2.99 eV above the valence-band top and 0.27 eV below the conduction-band bottom. The charge of 0 may not be stable at all, since the state at a charge of +2 may lie lower.", "At a charge of 0, one C atom nearby moves 2.2 Å away from the site, and then has 1 C at 1.34 Å. At a charge of +3, with one unpaired electron and 77% of the atoms' spin on six Ba, one C atom nearby moves 3.2 Å away from the site, and then has 3 C at 1.43 Å.", "Formation energy, not settled: −2.35 eV with the Fermi level in mid-gap (−7.23 eV at the valence-band top and 1.54 eV at the conduction-band bottom), under the conditions of growth that favour the defect most, with a chemical potential, counted from the element at 0 K, of −0.15 eV for C, in equilibrium with solid Ba₂C₃ from our own calculations and solid BaC₆ from the Materials Project. Where the energy is below zero, the defect would form until it had moved the Fermi level. These energies put the crystal 44 meV per atom above its competing phases of other formulas, so it is taken as level with them, which narrows the chemical potentials' range or fixes them.", "At a charge of 0 the defect can capture a hole from the valence-band top, which frees 2.80 eV. Its luminescence isn't settled, since its levels aren't, so these numbers are only for information. The atoms then move, by 3.7 amu^½ Å in mass-weighted distance, and give 0.52 eV to phonons, so the emission peaks at 2.29 eV. Of that relaxation, 0.24 eV is the correction for the cell's size, mostly for the ions' polarisation beyond it. The motion and its forces are only those within the cell. By the forces that set off that motion, the phonons' mean energy is 34 meV, and so the Huang–Rhys factor is 15. That makes the band 0.31 eV wide at half its height in the cold, and 0.41 eV at 300 K. The two states' parabolas cross 2.5 eV up, which is the classical barrier to capture without light. Any error in HSE06's gap passes into these energies. This capture is at the level (+1/0), 2.80 eV above the valence-band top and 0.45 eV below the conduction-band bottom. That isn't among the levels above, since the state at a charge of +1 misses being stable by 0.12 eV where it comes nearest. In that state, with one unpaired electron and 76% of the atoms' spin on two C, one C atom nearby moves 2.0 Å, and then has 1 C at 1.32 Å.", "These further numbers aren't settled. A state at a charge of +4 isn't counted, since the whole cell rearranged. If it is counted, then by r²SCAN's own states, at +4, +3, +2, +1, 0, −1 and −2, (+4/+3) lies 1.21 eV below the conduction-band bottom, (+3/0) lies 0.33 eV below the conduction-band bottom and (+3/+2) lies 0.49 eV inside the conduction band. A carrier in a wide orbital is counted from its band edge there, and moves with it from r²SCAN to HSE06. The energy of so spread an electron depends on the cell. At its one k-point, the perfect crystal's lowest empty level lies 0.53 eV above the conduction-band bottom. The formation energy in mid-gap is then −2.77 eV, under the conditions of growth that favour the defect most."], "on_the_method": {"known_error": "This sort of defect wasn't checked systematically, but donors' levels deeper than 0.1 eV were 0.4 eV from measured ones on average, and anion vacancies' 0.6 eV; formation energies were 0.5 eV off for Schottky and Frenkel pairs, nearly all in halides, and a like calculation of neutral oxygen vacancies was 0.8 eV off."}}, "run_times": {"this_property": ["Our DFT code, r²SCAN single point (6 atoms, 75 k-points): 7 s on 4 vCPUs (AMD EPYC).", "Our DFT code, HSE06 single point with band energies (6 atoms, 75 k-points, bands at 5 k-points): 44 s on 16 vCPUs (AMD EPYC).", "Our DFT code, r²SCAN single point with band energies (6 atoms, 147 k-points, bands at 4 k-points): 6 s on 4 vCPUs (AMD EPYC).", "Our DFT code, r²SCAN DFPT Γ-point phonons, permittivity and Born charges with their ground state (6 atoms, 108 k-points, further k-points of its own for the field's response): 16 s on 16 vCPUs (AMD EPYC).", "pydefect, finite-size charge corrections, 25 runs: 2 to 3 s each on 4 vCPUs (AMD EPYC), summing to 59 s.", "Its runs, timed or not, include those on the perfect crystal, and any on an element, but not those behind its hull of competing phases."]}}